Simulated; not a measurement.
{"formula": "Nd2B6O10(OH)4·H2O", "space_group": "C2/c", "property": "relaxed structure and formation energy", "method": {"name": "r²SCAN+rVV10", "program": "our DFT code", "known_error": "On layered crystals in our tests, it missed measured formation enthalpies by 0.08 eV per atom and volumes by 1.9% on average. Its competing phases and elements may have used any of our builds. Put on one zero, their energies agreed within 0.13 meV per atom in nine of ten, but about one magnetic run in fifty ended in another state."}, "notes": ["The hull is built from a list of measured and predicted phases of these elements, in the same method. Most of those were relaxed by a learned potential and then loosely by DFT, which in a few left the potential's cell as it was.", "The formation energy leaves out zero-point energy, which matters with so much hydrogen.", "A label such as H1 counts that element's sites, in the structure's order.", "Our list of phases has no other structure of this formula, so none was compared.", "Nd is calculated as trivalent, with its 4f electrons held in the core, so their moment and levels are left out. Its PAW file is pslibrary's, regenerated with an added f projector that was set by agreement with VASP.", "Holding 4f in the core leaves false steps in formation energy from one lanthanide to the next. In our tests against measurement, and relative to La₂O₃, the sesquioxides in plain r²SCAN are bound too weakly by 0.4 eV for each Pr, 0.25 for Nd and 0.1 for Sm, and too strongly by up to 0.1 for Tb to Er and 0.2 for Tm. Gd's and Lu's, with 4f in the valence, are 0.15 and 0.2 too weak on that scale. The steps are smaller in alloys. The energy above the hull mostly cancels these steps. A frozen 4f shell overstates the lanthanides' contraction. In our r²SCAN tests against measured cells, insulators' volumes were typically 2% too large with Pr or Nd and 1 to 2% too small with Dy to Tm, against 0.5% too large with Y, La or Lu.", "The gap in r²SCAN+rVV10 is usually too narrow, but the 4f levels that are left out, above all Pr's and Tb's, can really lie inside a wide gap, and make the real one narrower still."], "values": {"formation_energy_eV_per_atom": -2.418, "energy_above_hull_meV_per_atom": 0, "band_gap_eV": 6.06, "gap_is_direct": false, "least_direct_gap_eV": 6.13, "density_g_per_cm3": 3.68, "volume_Å3_per_atom": 9.33, "magnetic_order_without_4f_moments": "none", "dimensions_of_bonding": 2, "is_polar": false, "nearest_neighbours_Å": {"H–O": 0.99, "B–O": 1.36, "Nd–O": 2.4}, "neighbours": {"Nd": "8 O at 2.40 to 2.71 Å [1 more O at 3.22 Å]", "H1, H2 and H3": "1 O at 0.99 Å, facing 1 O at 1.66 to 1.69 Å (O–H···O 169 to 176°)", "B1": "3 O (1 at 1.36, 1 at 1.37 and 1 at 1.38 Å)", "B2 and B3": "4 O at 1.44 to 1.50 Å", "O1": "2 H at 0.99 Å (102° apart)", "O2": "1 H at 0.99 Å and 1 B at 1.36 Å", "O3": "2 B at 1.37 and 1.47 Å (125° apart)", "O4": "1 H at 0.99 Å, 1 B at 1.49 Å and 1 Nd at 2.44 Å", "O5 and O6": "2 B at 1.38 to 1.50 Å (117 to 130° apart) and 1 Nd at 2.41 to 2.46 Å", "O7": "2 B at 1.47 and 1.49 Å (120° apart) and 2 Nd at 2.40 and 2.71 Å", "O8": "1 B at 1.45 Å and 3 Nd (1 at 2.46, 1 at 2.48 and 1 at 2.50 Å)"}, "shortest_distances_of_other_pairs_Å": {"Nd–B": 2.99, "Nd–Nd": 3.95}, "lowest_mixture_of_other_formulas": [{"formula": "NdB3O6", "space_group": "Pnma", "share_of_atoms": 0.69, "formation_energy_eV_per_atom": -3.02, "structure_is_from": "the Materials Project"}, {"formula": "H2O", "space_group": "R-3", "share_of_atoms": 0.31, "formation_energy_eV_per_atom": -1.067, "structure_is_from": "the Materials Project"}], "energy_above_that_mixture_meV_per_atom": -3}, "measured": ["Measured at an unlisted temperature: a = 21.756 Å, b = 4.367 Å, c = 12.192 Å and β = 108.29° (Inorganic Chemistry, 2011; COD 4324514). The relaxed volume is 1.6% smaller. In the measured cell, the relaxed fractional coordinates put every atom but H within 0.07 Å of its measured place, and every H within 0.25 Å. A measured place of H is often rough, above all where it was found with X-rays, which hardly see H and put it too near the atom that it is bonded to.", "Measured: volume 9.48 Å³/atom (293 K, diffraction)."], "structure": {"cell": {"a": 21.616, "b": 4.358, "c": 12.106, "beta": 108.42}, "sites": [["Nd", "8f", 0.2022, 0.0609, 0.3327], ["H", "8f", 0.0145, 0.3388, 0.9305], ["H", "8f", 0.0059, 0.0823, 0.1908], ["H", "8f", 0.0742, 0.3881, 0.3016], ["B", "8f", 0.0779, 0.2469, 0.5816], ["B", "8f", 0.1372, 0.4791, 0.9618], ["B", "8f", 0.1817, 0.0286, 0.5753], ["O", "4e", 0, 0.2246, 0.25], ["O", "8f", 0.0228, 0.2067, 0.6115], ["O", "8f", 0.0804, 0.4611, 0.5007], ["O", "8f", 0.1208, 0.4447, 0.3361], ["O", "8f", 0.131, 0.0647, 0.6355], ["O", "8f", 0.1574, 0.1628, 0.9727], ["O", "8f", 0.193, 0.3318, 0.5287], ["O", "8f", 0.2418, 0.0657, 0.1619]], "relaxed_in": "r²SCAN+rVV10", "before_relaxation": {"source": "a measured one from the Crystallography Open Database", "space_group": "C2/c", "cell": {"a": 21.756, "b": 4.367, "c": 12.192, "beta": 108.29}, "sites": [["Nd", "8f", 0.2025, 0.052, 0.3326], ["H", "8f", 0.0047, 0.3138, 0.9298], ["H", "8f", 0.006, 0.078, 0.201], ["H", "8f", 0.0852, 0.4036, 0.3124], ["B", "8f", 0.0797, 0.2504, 0.5815], ["B", "8f", 0.1395, 0.4789, 0.9633], ["B", "8f", 0.1824, 0.0312, 0.5764], ["O", "4e", 0, 0.2256, 0.25], ["O", "8f", 0.0248, 0.2117, 0.6128], ["O", "8f", 0.0821, 0.4634, 0.5016], ["O", "8f", 0.1239, 0.4441, 0.3392], ["O", "8f", 0.1318, 0.0673, 0.6361], ["O", "8f", 0.1591, 0.1624, 0.9744], ["O", "8f", 0.1945, 0.3315, 0.5309], ["O", "8f", 0.2419, 0.0652, 0.1641]]}}, "notes_on_the_results": {"notes": ["DFT reaches this structure both by itself and after a learned potential has taken the relaxation's first steps. No distortion of lower symmetry was looked for, except any that an order of spins or orbitals brings, so the crystal may be unstable against one.", "Through its 8 O, Nd shares edges with 3 Nd and 4 B, and corners with 2 Nd and 4 B. Through its 3 O, B1 shares corners with 1 Nd and 2 B (B–O–B 117 to 125°). Through its 4 O, B2 shares an edge with 1 Nd, and corners with 2 Nd and 3 B (B–O–B 120 to 130°). Through its 4 O, B3 shares edges with 3 Nd, and corners with 1 Nd and 3 B (B–O–B 117 to 130°).", "The strongest bonds, judged by their lengths, form layers and separate H₂O groups, and the shortest contact between those is H–O at 1.66 Å. That joins two of one kind of part, and not parts of different kinds. Between atoms other than H it is O–O at 2.65 Å.", "The formation energy is relative to double hcp Nd, H₂ molecules, α-rhombohedral B and O₂ molecules.", "The NdB₃O₆ in the mixture lies 17 meV per atom below a measured form, which is in space group C2/c (COD 7209453).", "The relaxed crystal is itself among the listed phases, and the Materials Project or the COD lists a sample in its space group.", "No moments survive from a start with parallel spins.", "The band gap is indirect, from Γ to a point near k = (1, 0.2, 0). The least direct gap lies at a point near k = (0, 0.13, 0). Here k is in the reciprocal axes of the conventional cell."]}, "run_times": {"relaxation_and_ground_state": ["The learned potential PET-OMat, first guess at the structure, which DFT may not use (58 atoms): 19 s on 4 vCPUs (AMD EPYC).", "Our DFT code, r²SCAN+rVV10 single point, 2 runs (58 atoms, 24 k-points, spin-polarised): 17 s each on 16 vCPUs (AMD EPYC).", "Our DFT code, r²SCAN+rVV10 relaxation, 4 runs (58 atoms): from 13 s (15 k-points, 4 steps) to 26 s (24 k-points, 9 steps) on 16 vCPUs (AMD EPYC), summing to 78 s.", "Our DFT code, r²SCAN+rVV10 single point with band energies, 3 runs (58 atoms, 24 k-points): from 14 s (bands at 15 k-points) to 23 s (bands at 64 k-points) on 16 vCPUs (AMD EPYC), summing to 53 s.", "Together these used 45 vCPU-minutes."]}}